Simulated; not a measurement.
{"series": "H-MoSTe (Te–Mo–S from the bottom) on one layer, parallel, on a common lattice", "what_changes": "the lower layer", "about": "These values are gathered from the members' own records, and the series may have further members that aren't given here. A pair of members is compared in the methods that have both. The methods disagree on it if two put it in opposite orders, each by more than any stated margin, and it's otherwise too close to tell if one is within that margin. Signs are counted likewise. A percentage is null where the mean size is within the margin. Agreement between methods doesn't show that they're right.", "quantities": [{"quantity": "the size of the change in the potential's step between the two hollow stackings, in mV", "methods_and_checks": ["Plane-wave PAW DFT in VASP, for free-standing layers with static nuclei, each in its method's own structure. Any values in HSE06 or the RPA are instead single points on the r²SCAN+rVV10 structures. Each layer's type of structure is assumed, and it may never have been made in that form. r²SCAN+rVV10's steps are 10% off measured ones in bilayers and 20% in thicker stacks, for BN and dichalcogenides. It puts MoS₂'s above those of WS₂, MoSe₂ and WSe₂, where the one study of all four puts it lowest. Barriers, binding energies and gaps weren't checked against measurements, and the one wall's width that was is 51% too large. "], "members": [{"member": "H-MoSTe (S–Mo–Te from the bottom)", "r²SCAN+rVV10": 38.3, "LDA": 48.7, "HSE06-D3(BJ)": 38.2}, {"member": "MoSe₂", "r²SCAN+rVV10": 71.9, "LDA": 98.8, "HSE06-D3(BJ)": 69.7}, {"member": "WSe₂", "r²SCAN+rVV10": 67.3, "LDA": 91.8, "HSE06-D3(BJ)": 65.0}], "agreement": {"margin": 1.0, "all methods": {"on_each_member's_sign": {"agree": 3, "disagree": 0}, "on_each_pair's_order": {"agree": 3, "disagree": 0}}, "LDA against r²SCAN+rVV10": {"on_each_member's_sign": {"agree": 3, "disagree": 0}, "on_each_pair's_order": {"agree": 3, "disagree": 0}, "mean_difference": 20.6, "mean_absolute_difference_as_percent_of_the_mean_size": 34.8, "mean_absolute_difference_in_changes_between_members_as_percent_of_their_mean_size": 49.1}, "HSE06-D3(BJ) against r²SCAN+rVV10": {"on_each_member's_sign": {"agree": 3, "disagree": 0}, "on_each_pair's_order": {"agree": 3, "disagree": 0}, "mean_difference": -1.53, "mean_absolute_difference_as_percent_of_the_mean_size": 2.6, "mean_absolute_difference_in_changes_between_members_as_percent_of_their_mean_size": 6.5}}}, {"quantity": "the barrier to sliding out of the lower hollow, in meV per cell"}, {"quantity": "the binding energy, in meV/Å²"}, {"quantity": "the spacing in the lower hollow, in Å", "methods_and_checks": ["Plane-wave PAW DFT in VASP, for free-standing layers with static nuclei, each in its method's own structure. Any values in HSE06 or the RPA are instead single points on the r²SCAN+rVV10 structures. Each layer's type of structure is assumed, and it may never have been made in that form. r²SCAN+rVV10's steps are 10% off measured ones in bilayers and 20% in thicker stacks, for BN and dichalcogenides. It puts MoS₂'s above those of WS₂, MoSe₂ and WSe₂, where the one study of all four puts it lowest. Barriers, binding energies and gaps weren't checked against measurements, and the one wall's width that was is 51% too large. "], "members": [{"member": "H-MoSTe (S–Mo–Te from the bottom)", "r²SCAN+rVV10": 3.728, "LDA": 3.523}, {"member": "MoSe₂", "r²SCAN+rVV10": 3.454, "LDA": 3.222}, {"member": "WSe₂", "r²SCAN+rVV10": 3.48, "LDA": 3.26}], "agreement": {"margin": 0.005, "all methods": {"on_each_member's_sign": {"agree": 3, "disagree": 0}, "on_each_pair's_order": {"agree": 3, "disagree": 0}}, "LDA against r²SCAN+rVV10": {"on_each_member's_sign": {"agree": 3, "disagree": 0}, "on_each_pair's_order": {"agree": 3, "disagree": 0}, "mean_difference": -0.219, "mean_absolute_difference_as_percent_of_the_mean_size": 6.2, "mean_absolute_difference_in_changes_between_members_as_percent_of_their_mean_size": 9.9}}}, {"quantity": "the gap in the hollow that is lower in r²SCAN+rVV10, in eV", "methods_and_checks": ["Plane-wave PAW DFT in VASP, for free-standing layers with static nuclei, each in its method's own structure. Any values in HSE06 or the RPA are instead single points on the r²SCAN+rVV10 structures. Each layer's type of structure is assumed, and it may never have been made in that form. r²SCAN+rVV10's steps are 10% off measured ones in bilayers and 20% in thicker stacks, for BN and dichalcogenides. It puts MoS₂'s above those of WS₂, MoSe₂ and WSe₂, where the one study of all four puts it lowest. Barriers, binding energies and gaps weren't checked against measurements, and the one wall's width that was is 51% too large. "], "members": [{"member": "H-MoSTe (S–Mo–Te from the bottom)", "r²SCAN+rVV10": 1.032, "LDA": 0.951, "HSE06": 1.394}, {"member": "MoSe₂", "r²SCAN+rVV10": 0.65, "LDA": 0.909, "HSE06": 0.981}, {"member": "WSe₂", "r²SCAN+rVV10": 0.931, "LDA": 1.011, "HSE06": 1.277}], "agreement": {"margin": 0.02, "all methods": {"on_each_member's_sign": {"agree": 3, "disagree": 0}, "on_each_pair's_order": {"agree": 2, "disagree": 1}}, "LDA against r²SCAN+rVV10": {"on_each_member's_sign": {"agree": 3, "disagree": 0}, "on_each_pair's_order": {"agree": 2, "disagree": 1}, "mean_difference": 0.086, "mean_absolute_difference_as_percent_of_the_mean_size": 16.1, "mean_absolute_difference_in_changes_between_members_as_percent_of_their_mean_size": 89.0}, "HSE06 against r²SCAN+rVV10": {"on_each_member's_sign": {"agree": 3, "disagree": 0}, "on_each_pair's_order": {"agree": 3, "disagree": 0}, "mean_difference": 0.346, "mean_absolute_difference_as_percent_of_the_mean_size": 39.8, "mean_absolute_difference_in_changes_between_members_as_percent_of_their_mean_size": 8.1}}}]}